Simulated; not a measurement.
{"formula": "Ca3Ag8Bi", "space_group": "R3m", "property": "electric field gradients and quadrupole couplings", "method": {"name": "r²SCAN", "program": "dft", "known_error": "In our tests on 74 crystals, 83 quadrupole couplings of various elements lay typically 10% from the measured ones, and within 25% four times in five, though small ones can be far off."}, "notes": ["The gradients are for atoms at rest. Vzz is the tensor's principal value of largest size. A coupling is the size of eQVzz/h, for the isotope's tabulated quadrupole moment Q (Stone, IAEA, INDC(NDS)-0833, 2021, and for Bi arXiv:2503.19488). A site's number counts its element's sites in the structure's order. The gradients are calculated with harder PAW data than usual, which can change the gradients at elements other than Bi by about a tenth.", "Spin–orbit coupling is left out, which can move the gradients at and beside Bi. In our tests it moved some heavy elements' by next to nothing, and Bi's in Bi₂Se₃ by over half."], "values": {"sites": {"Ca1": {"Vzz_1e21_V_per_m2": 0.18, "asymmetry": 0.0, "isotope": "43Ca", "quadrupole_coupling_size_MHz": 0.176, "highest_NQR_line_MHz": 0.038}, "Ca2": {"Vzz_1e21_V_per_m2": -1.03, "asymmetry": 0.0, "isotope": "43Ca", "quadrupole_coupling_size_MHz": 1.01, "highest_NQR_line_MHz": 0.217}, "Ca3": {"Vzz_1e21_V_per_m2": -0.37, "asymmetry": 0.0, "isotope": "43Ca", "quadrupole_coupling_size_MHz": 0.369, "highest_NQR_line_MHz": 0.079}, "Ag1": {"Vzz_1e21_V_per_m2": -8.41, "asymmetry": 0.0}, "Ag2": {"Vzz_1e21_V_per_m2": -12.1, "asymmetry": 0.0}, "Ag3": {"Vzz_1e21_V_per_m2": -9.03, "asymmetry": 0.19}, "Ag4": {"Vzz_1e21_V_per_m2": -10.8, "asymmetry": 0.11}, "Bi": {"Vzz_1e21_V_per_m2": -2.37, "asymmetry": 0.0, "Vzz_axis": "along c (towards a neighbouring Ca)", "isotope": "209Bi", "quadrupole_coupling_size_MHz": 24.2, "highest_NQR_line_MHz": 4.03}}}, "structure": {"cell": {"a": 5.655, "c": 28.267}, "sites": [["Ca", "3a", 0, 0, 0], ["Ca", "3a", 0, 0, 0.1287], ["Ca", "3a", 0, 0, 0.5135], ["Ag", "3a", 0, 0, 0.3193], ["Ag", "3a", 0, 0, 0.8184], ["Ag", "9b", 0.1652, 0.8348, 0.4039], ["Ag", "9b", 0.1684, 0.8316, 0.8996], ["Bi", "3a", 0, 0, 0.6335]], "relaxed_in": "r²SCAN", "starting_structure": "a calculated one from the Alexandria database"}, "ground_state": {"method": "r²SCAN", "program": "dft", "energy_above_hull_meV_per_atom": 88, "magnetic_order": "none"}, "notes_on_the_results": {"notes": ["By Löwdin's projections, Bi's p orbital along the axis of Vzz holds 1.33 electrons, and the two across it 1.31 each on average. These counts move charge from anions to cations, so they compare only between sites with like neighbours, and to about 0.03 electron. In our tests an imbalance of under 0.2 electron followed the gradient poorly.", "At Ca1, Ca2, Ca3, Ag1, Ag2, Ag3 and Ag4, a coarser mesh of k-points may change the gradient by up to a quarter, or by 0.04 × 10²¹ V/m² where it is small."]}, "run_times": {"this_property": ["r²SCAN single point with electric field gradients (12 atoms, 864 k-points, 800 eV cutoff): 80 s on 16 vCPUs (Intel Xeon).", "r²SCAN single point with electric field gradients (12 atoms, 392 k-points, 800 eV cutoff): 2.2 min on 4 vCPUs (Intel Xeon).", "r²SCAN single point (12 atoms, 392 k-points): 70 s on 4 vCPUs (Intel Xeon).", "Together these used 35 vCPU-minutes."]}}